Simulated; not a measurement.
{"formula": "Ba3Sr3Ag2Au", "space_group": "P-62m", "property": "Mössbauer parameters", "of": {"nucleus": "197Au"}, "method": {"name": "r²SCAN", "program": "dft", "known_error": "Those of linear gold(I) were 11 to 38% too small, and those of square-planar gold(III) up to 1.9 mm/s off, most of all where the measured one is near zero. These runs use the DFT code's usual PAW data, as the ground state did."}, "notes": ["The hyperfine field rests on the calculated magnetic order, leaves out its orbital and dipolar parts, which can be as large, and isn't given as a value. It has hardly been tested at this nucleus, and may be several times off.", "Spin–orbit coupling is left out, which can move the gradients at and beside Au. In our tests it moved some heavy elements' by next to nothing, and Bi's in Bi₂Se₃ by over half.", "The gradients are those of the magnetic state, whose order, uneven filling of the orbitals or slight distortion can give a site a gradient or an asymmetry that the structure's symmetry forbids.", "The line was fitted to shifts from −1.47 to +2.45 mm/s, so one outside that range may be further off."], "caution": "The crystal's structure or ground state is in some doubt; see the notes after the results.", "structure": {"cell": {"a": 9.013, "c": 5.017}, "sites": [["Ba", "3f", 0.4004, 0, 0], ["Sr", "3g", 0.7485, 0, 0.5], ["Ag", "2d", "1/3", "2/3", 0.5], ["Au", "1a", 0, 0, 0]], "relaxed_in": "r²SCAN", "starting_structure": "a calculated one from the Alexandria database"}, "values": {"sites": {"Au": {"isomer_shift_mm_per_s": null, "quadrupole_splitting_mm_per_s": 0.31, "Vzz_1e21_V_per_m2": 2.96, "asymmetry": 0, "Vzz_axis": "along c", "contact_hyperfine_field_T": null}}}, "ground_state": {"method": "r²SCAN", "program": "dft", "energy_above_hull_meV_per_atom": null, "magnetic_order": "ferromagnetic", "kind_of_order_is_decided_in_this_method": false}, "notes_on_the_results": {"notes": ["The parameters are for atoms at rest. Velocities are for the γ ray of 77.3 keV. The splitting has the sign of eQVzz, for the ground level's tabulated quadrupole moment Q of +547 mb (Stone, IAEA, INDC(NDS)-0833, 2021).", "At Au the isomer shift comes out as +5.93 mm/s.", "At Au the calculation gives a contact hyperfine field of −3.3 T, counted as positive along the crystal's net spin moment.", "By Löwdin's projections in the DFT code, Au's d orbitals hold 9.68 electrons, and dxy + dx²−y² − (dxz + dyz)/2 − dz² is +0.01, with z along the axis of Vzz. These counts move charge from anions to cations, so they compare only between sites with like neighbours, and to about 0.03 electron. A positive imbalance makes Vzz more positive, but uneven p orbitals, which aren't counted, often outweigh it.", "The isomer shift is against a source in Pt, from the density at the nucleus by a straight line that is fitted to the measured shifts of 12 sites. It misses those by nearly a fifth of their range, so the shift isn't given as a value.", "The remaining notes are on the crystal's structure and ground state.", "The magnetic order is undecided, since the lowest states are too close to rank with confidence. DFT often gives a metal weak moments that the real one lacks, so this one's may not be real.", "We don't give the energy above the hull, which is in doubt."]}, "run_times": {"this_property": ["r²SCAN single point with electric field gradients (9 atoms, 1,296 k-points, spin-polarised): 3.1 min on 16 vCPUs (Intel Xeon).", "r²SCAN single point with electric field gradients on a coarser k-mesh as a check (9 atoms, 637 k-points, spin-polarised): 2.1 min on 16 vCPUs (Intel Xeon).", "r²SCAN single point (9 atoms, 360 k-points, spin-polarised): 65 s on 16 vCPUs (AMD EPYC).", "Together these used 1.7 vCPU-hours."]}}